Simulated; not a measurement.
{"what": "Modifying a surface, as before an etch: added Br, on bare Si(100), with buckled dimers (p(2×2))", "coverage": "10 Br atoms in the cell, which is 8.5 per nm², or 5/4 for each (1×1) cell of the unreconstructed face", "series": "The coverage changes, through 2, 4, 6, 8, 10, 12 and 16 in the cell.", "method": "Plane-wave PAW DFT in our DFT code, with a smooth cutoff centred on 570 eV, a Γ-centred 3×3 mesh, a dipole correction, and Gaussian smearing of 0.02 eV, extrapolated to zero. Slabs and gases were relaxed in r²SCAN+rVV10. RPBE, rev-vdW-DF2 and HSE06 are single points on the r²SCAN+rVV10 structures and lattice, and of those only rev-vdW-DF2 has dispersion. The cell keeps the untreated lattice, so a modified layer can be strained. Energies have no zero-point, thermal or spin–orbit terms, and none is a barrier. Each slab's energy had a search for lower electronic states, spin-polarised ones included (a lighter one in HSE06). Each gas is the lowest of a few shapes, in each functional's own lowest spin, which needn't be the measured ground state.", "starting_surface": "H₁₆Si₅₆, over 118.2 Å². The slab was cut from the bulk crystal, with 7 atomic layers and an H-capped back. The lowest 2 layers and their H are held. The p(2×2) buckling stands in for the real face's closely related c(4×2).", "search": "Basin hopping with short anneals, on the learned potentials PET-MAD-XS and PET-MAD-S (1.6), which have no spin, tried 7,427 structures, with the added atoms on the surface, in its bonds and beneath it. From the lowest, 200 more were tried on another learned potential. The lowest structures on like materials and with other added elements were also tried here, first on a learned potential. The structure shown was missed by this coverage's own search, and made from the lowest on a material with other elements of the same groups. The surface's own atoms could move, but none was added or lost. A structure didn't count if a molecule had come off, if two like added atoms had bonded, if one lay among the held atoms, or if it stood over 6 Å above the starting top. DFT calculated 21 of them and relaxed 16, with PET-MAD-S choosing the optimiser's steps. The lowest in this cell needn't be the real surface's form, nor one that it can reach.", "known_errors": "This kind's check against measurements passed for structures, and missed for energies and levels. In r²SCAN+rVV10, 25 bond lengths of adatoms on metals, Si and Ge were off by a mean 1.3% (0.03 Å), and the commonest site was right in all 30 layers, though for I on Ni(100) the lowest structure was a rebuilt one, and not the measured overlayer. It overbound H, O, Cl and I on metals by a mean 12% of the bond to the free atom (0.41 eV in 14 cases, against a mark of 8%), and by 28% in the four with a halogen. On those 14, rev-vdW-DF2 erred by 12% and RPBE by 5%. They take the lowest calculated coverage, which can be below the measured one. In r²SCAN+rVV10, eight changes of a work function, ionisation energy or electron affinity were off by a mean 38% (0.51 eV, against a mark of 25%), and 11 of 12 measured signs were right. The largest error was 87% (2.6 eV), for O on diamond, where the search found a rebuilt layer that the real surface needn't have. No binding energy was checked on a semiconductor. Against nine measured enthalpies of reactions among main-group gases, the bare electronic energies were off by a mean 2% (0.16 eV) in r²SCAN+rVV10, 8% in RPBE, 5% in rev-vdW-DF2 and 2% in HSE06. Against four of tungsten's fluorides, which also lack spin–orbit coupling, r²SCAN+rVV10 overbound by a mean 7% (0.9 eV). Removal energies haven't been checked against measurements, and aren't etch rates. They can jump by several eV between coverages, with how well the hole heals. Of about 1,600 whose remaining atoms another calculation also reached, a fifth were over 10% lower with the rest in its lowest known form. RPBE's removal energies can be far below the others'. In one test each on Si, TiN and HfO₂, relaxing the slabs in RPBE at its own volume raised them by 1, 5 and 19% (up to 0.65 eV), which closed under a fifth of that difference. A second search, twice as hard and from another seed, ended over 0.05 eV a cell above or below the first in 3 of 78 plain overlayers, and in 33 of 76 rebuilt layers. Those 33 differed by a median 3% of the mean reaction energy (0.04 eV), and four by over 10%. On the same structures and one k-point, VASP differed from our DFT code by a mean 0.7% in both 173 reaction energies (0.01 eV) and 100 removal energies (0.03 eV). Lower structures can still have been missed. A rebuilt layer's shift of levels depends on the structure that its search ended in, which all the methods share. In 76 such layers a second search moved it by a mean 22% (0.24 eV) in r²SCAN+rVV10, and by up to 2 eV, with a change of sign. It moved 78 plain overlayers' shifts by a mean 4%, and seven of those by 0.05 to 0.5 eV.", "lowest_structure_in_r²SCAN+rVV10": "Back bonds broken in the cell: 3. Added atoms that lie beneath a neighbour: 0. Atoms other than H, N, O, S and halogens that lie over 1.2 Å from the starting places that they best match: 2 Si (up to 2.7 Å; 1 lifted by over 1.5 Å, and at most 2.3). New bonds among the surface's own atoms: 2 Si–Si.", "reaction_energies_eV (negative is downhill)": [{"reaction": "1/2 Br₂(g) → Br(surface)", "mean_from_the_starting_surface": {"r²SCAN+rVV10": -2.04, "RPBE": -1.48, "rev-vdW-DF2": -1.86, "HSE06": -1.8}, "methods_on_its_sign": "they agree", "mean_from_8_to_10_in_the_cell": {"r²SCAN+rVV10": -0.35, "RPBE": 0.25, "rev-vdW-DF2": -0.33, "HSE06": 0.01}}, {"reaction": "Br(g) → Br(surface)", "mean_from_the_starting_surface": {"r²SCAN+rVV10": -3.21, "RPBE": -2.6, "rev-vdW-DF2": -3.1, "HSE06": -2.94}, "methods_on_its_sign": "they agree"}, {"reaction": "HBr(g) → Br(surface) + 1/2 H₂(g)", "mean_from_the_starting_surface": {"r²SCAN+rVV10": -1.52, "RPBE": -1.01, "rev-vdW-DF2": -1.41, "HSE06": -1.26}, "methods_on_its_sign": "they agree"}], "taking_off_an_atom": {"about": "The energy to take one atom of the surface into the gas, alone or with ligands from within 5 Å. PET-MAD-S ranked up to 12 unlike atoms that have enough within that reach, mostly with only their own and the nearest others, and DFT relaxed what the easiest of those left behind. That had no further search, so each value is an upper bound on its reaction's energy in this cell. A lone atom was taken from a modified site. Bonds and moves are net changes, since a like atom can drop into the hole. Only these products were tried.", "from_this_surface": [{"leaves_as": "SiBr₂(g)", "its_unpaired_electrons_in_r²SCAN+rVV10": 0, "energy_eV": {"r²SCAN+rVV10": 2.06, "RPBE": 0.33, "rev-vdW-DF2": 1.73, "HSE06": 1.32}, "methods_on_the_sign": "they agree", "bonds_cut": {"Si–Si": 2}, "net_bonds_gained_by_the_rest": {"Si–Si": 1}, "its_ligands": "It had 2 of its 2 ligands already.", "atoms_tried": 11, "largest_move_of_the_rest_Å": 1.86, "with_the_rest_in_its_lowest_known_form": {"about": "Another calculation reached a lower structure of the remaining atoms, by taking SiBr₂ off the surface with added Br (10 in the cell), in another structure of that surface. Getting there from this one may take several hops, which weren't calculated.", "energy_eV": {"r²SCAN+rVV10": 1.56, "RPBE": 0.01, "rev-vdW-DF2": 1.21, "HSE06": 0.98}}}, {"leaves_as": "SiBr₄(g)", "its_unpaired_electrons_in_r²SCAN+rVV10": 0, "energy_eV": {"r²SCAN+rVV10": 2.77, "RPBE": 0.48, "rev-vdW-DF2": 2.76, "HSE06": 1.76}, "methods_on_the_sign": "they agree", "bonds_cut": {"Si–Si": 2, "Si–Br": 2}, "net_bonds_gained_by_the_rest": {"Si–Si": 1}, "its_ligands": "It had 2 of its 4 ligands, and took 2 from other atoms.", "atoms_tried": 12, "largest_move_of_the_rest_Å": 1.99, "with_the_rest_in_its_lowest_known_form": {"about": "Another calculation reached a lower structure of the remaining atoms, from another starting surface on the same held atoms. Getting there from this one may take several hops, which weren't calculated.", "energy_eV": {"r²SCAN+rVV10": 1.96, "RPBE": -0.07, "rev-vdW-DF2": 1.69, "HSE06": 0.99}}}], "from_the_starting_surface": [{"leaves_as": "Si(g)", "its_unpaired_electrons_in_r²SCAN+rVV10": 2, "energy_eV": {"r²SCAN+rVV10": 6.2, "RPBE": 5.56, "rev-vdW-DF2": 5.83, "HSE06": 6.2}, "methods_on_the_sign": "they agree", "bonds_cut": {"Si–Si": 3}, "atoms_tried": 4, "largest_move_of_the_rest_Å": 0.83}]}, "the_modified_layer": {"about": "All in r²SCAN+rVV10, as means over each group. For the surface's own atoms, two numbers are the values before and after the modification. Bonds are judged by distance. A back bond joins two of the starting surface's atoms, other than H and terminal groups, and counts as broken once it's 25% longer or another atom has gone into it. ICOHP (more negative for a stronger covalent bond, and not a bond energy) and the bond order ICOBI come from our DFT code's own, still provisional projection, and compare only between bonds of the same elements. Bader's charges are left out where their basins are in doubt. Löwdin's depend on the projection, and show only trends.", "added_atoms": [{"atoms": "10 Br, bonded to 1 Si", "height_over_those_Å": 1.66, "Bader_charge_e": -0.67, "Löwdin_charge_e": -0.14, "Br–Si": {"length_Å": 2.232, "ICOHP_eV": -6.26, "ICOBI": 0.91}}], "lowest_and_highest_added_atom_over_the_starting_top_Å": [-0.44, 3.22], "mean_distance_to_the_nearest_like_added_atom_Å": {"Br": 3.39}, "the_surface's_atoms": [{"atoms": "8 Si, bonded to 1 Br of the added atoms", "rise_Å": 0.15, "Bader_charge_e": [0.03, 0.61], "change_of_Löwdin_charge_e": 0.24, "back_bonds_an_atom": {"before": 3.1, "kept": 2.9, "broken": 0.2, "new": {"Si": 0.1}}, "kept_back_bonds": {"to": "Si", "length_Å": [2.357, 2.387], "ICOHP_eV": [-5.53, -5.21], "ICOBI": [0.987, 0.872]}}, {"atoms": "1 lifted Si, bonded to 2 Br of the added atoms", "rise_Å": 2.34, "Bader_charge_e": [-0.35, 1.32], "change_of_Löwdin_charge_e": 0.26, "back_bonds_an_atom": {"before": 3.0, "kept": 1.0, "broken": 2.0, "new": {"Si": 1.0}}, "kept_back_bonds": {"to": "Si", "length_Å": [2.338, 2.414], "ICOHP_eV": [-5.84, -5.06], "ICOBI": [1.142, 0.819]}}], "broken_back_bonds_in_the_cell": 3}, "levels_eV": {"about": "The edges are the highest filled and lowest empty levels on the mesh, from the vacuum over the top face. The whole slab's are often states of its untreated back, so the upper half's take only levels with a third or more of their weight above about the starting slab's middle, and can jump by 1 eV or more as a level crosses that share. They are a thin slab's, which may be surface states, and aren't the bulk's ionisation energy or electron affinity.", "edges": {"r²SCAN+rVV10": {"before": {"whole_slab": [-5.34, -4.99], "upper_half": [-5.34, -4.99]}, "after": {"whole_slab": [-6.04, -4.73], "upper_half": [-6.04, -4.73]}}, "HSE06": {"before": {"whole_slab": [-5.5, -4.79], "upper_half": [-5.5, -4.79]}, "after": {"whole_slab": [-6.35, -4.6], "upper_half": [-6.35, -4.6]}}}, "rise_of_the_vacuum_level_over_the_held_atoms'_potential": {"r²SCAN+rVV10": 0.46, "RPBE": 0.44, "rev-vdW-DF2": 0.48, "HSE06": 0.55}}, "other_structures": {"others_that_r²SCAN+rVV10_relaxed_to_within_0.01_to_0.2_eV_a_cell": 0, "some_with_other_sites_or_bonds (which needn't be the next lowest)": [{"r²SCAN+rVV10_energy_above_this_one_eV_a_cell": 0.25, "added_atoms": "10 Br bonded to 1 Si. Broken bonds of the surface's own: 3. New ones: 1."}, {"r²SCAN+rVV10_energy_above_this_one_eV_a_cell": 0.37, "added_atoms": "9 Br bonded to 1 Si; 1 Br bonded to 2 Si. Broken bonds of the surface's own: 3. New ones: 1."}, {"r²SCAN+rVV10_energy_above_this_one_eV_a_cell": 1.59, "added_atoms": "10 Br bonded to 1 Si. Broken bonds of the surface's own: 0."}]}, "structure": {"about": "Relaxed in r²SCAN+rVV10, in Cartesian Å, and without its 48 deepest atoms.", "cell": [[10.872, 0.0, 0.0], [0.0, 10.872, 0.0], [0.0, 0.0, 29.0]], "added": ["Br 7.30 4.02 14.45", "Br 10.66 3.49 14.02", "Br 7.93 0.07 13.43", "Br 2.55 5.87 13.22", "Br 5.00 8.82 13.21", "Br 10.65 8.27 12.95", "Br 2.34 0.27 12.82", "Br 4.46 3.26 12.54", "Br 7.13 6.76 12.18", "Br 0.34 2.76 10.78"], "others": ["Si 8.78 3.61 12.83", "Si 7.97 1.61 11.82", "Si 8.37 5.25 11.11", "Si 2.31 6.14 11.03", "Si 5.83 2.43 11.00", "Si 5.02 9.01 10.97", "Si 0.51 7.74 10.92", "Si 3.17 10.55 10.83", "Si 4.13 7.06 9.81", "Si 8.70 0.74 9.75", "Si 9.64 6.70 9.73", "Si 6.85 4.09 9.71", "Si 1.41 9.50 9.67", "Si 1.57 4.29 9.67", "Si 6.97 9.80 9.63", "Si 4.25 1.34 9.63", "Si 10.72 10.87 8.55", "Si 5.43 5.52 8.48", "Si 8.17 8.11 8.46", "Si 2.83 2.78 8.40", "Si 8.08 2.61 8.35", "Si 0.04 5.39 8.27", "Si 2.72 8.17 8.26", "Si 5.46 10.85 8.17"]}, "run_times": ["r²SCAN+rVV10 relaxation of the starting surface in our DFT code, with other functionals' single points (72 atoms): 426 s on 16 vCPUs (AMD EPYC).", "r²SCAN+rVV10 relaxations of a gas in our DFT code, with other functionals' single points, 7 runs (1 to 5 atoms): 29 to 625 s each on 8 vCPUs (AMD EPYC, Intel Xeon).", "r²SCAN+rVV10 relaxations with the treatment undone, in our DFT code (72 atoms): 198 s on 16 vCPUs (AMD EPYC 9755).", "r²SCAN+rVV10 relaxations of the surfaces that products leave behind, in our DFT code, with other functionals' single points, 2 runs (71 to 77 atoms): 1,084 to 3,344 s each on 16 vCPUs (AMD EPYC, AMD EPYC 9755).", "HSE06 single points in our DFT code, from r²SCAN+rVV10's states (71 atoms): 52 s on one H200.", "basin hopping on the learned potentials PET-MAD-XS and PET-MAD-S (1.6), 2 runs (82 atoms): 1,189 to 1,327 s each on 16 vCPUs (AMD EPYC).", "random changes to structures, with no calculation: 4 s on 4 vCPUs (Intel Xeon).", "relaxations with a learned potential, and not DFT, 3 runs (82 atoms): 1 to 14 s each on one shared H100.", "r²SCAN+rVV10 relaxations of a coverage's candidates in our DFT code, with other functionals' single points, 2 runs (82 atoms): 636 to 4,396 s each on 16 vCPUs (AMD EPYC 9755, Intel Xeon).", "HSE06 single points in our DFT code, from r²SCAN+rVV10's states (82 atoms): 79 s on one H100."]}